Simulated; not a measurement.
{"formula": "TiRhGe", "space_group": "P-62m", "property": "plasma frequency and Fermi velocity", "method": {"name": "r²SCAN", "program": "The DFT code and BoltzTraP2 26.3.1", "known_error": "In our tests on 28 metals, its plasma frequencies missed the measured ones by 13% in the median and were mostly too high, most of all in the magnets Fe and FeSn, at 1.7 and 2.6 times the measured."}, "notes": ["BoltzTraP2 interpolated the bands from 126 irreducible k-points. The sums over the Fermi surface are at 300 K, without spin–orbit coupling. The plasma frequency is Drude's, unscreened. All electrons are taken to have one mean free path λ, which isn't calculated. Correlations that make electrons heavier are left out."], "caution": "The crystal's structure or ground state is in some doubt; see the notes after the results.", "structure": {"cell": {"a": 6.415, "c": 3.805}, "sites": [["Ti", "3f", 0.4274, 0, 0], ["Rh", "3g", 0.7489, 0, 0.5], ["Ge", "1a", 0, 0, 0], ["Ge", "2d", "1/3", "2/3", 0.5]], "relaxed_in": "r²SCAN", "starting_structure": "a calculated one from the Alexandria database"}, "values": {"plasma_frequency_eV": 2.39, "rms_fermi_velocity_1e5_m_per_s": 1.99, "resistivity_times_mean_free_path_1e-16_ohm_m2": 18.6, "lowest_plasma_frequency_eV": 1.92, "highest_plasma_frequency_eV": 3.13, "resistivity_times_mean_free_path_along_best_axis_1e-16_ohm_m2": 12.3, "resistivity_times_mean_free_path_along_worst_axis_1e-16_ohm_m2": 25.0}, "ground_state": {"method": "r²SCAN", "program": "dft", "energy_above_hull_meV_per_atom": 22, "magnetic_order": "none"}, "notes_on_the_results": {"notes": ["The plasma frequency is 1.92 eV in the ab plane and 3.13 along c, with a root mean square of 2.39. On their own k-mesh, these sums have 0.83 states per eV and atom at the Fermi level.", "The resistivity times λ is 25.0 × 10⁻¹⁶ Ω m² in the ab plane and 12.3 along c, with a harmonic mean of 18.6.", "The remaining notes are on the crystal's structure and ground state.", "The crystal lies 22 meV per atom above another structure of this formula, one from the Materials Project in space group Ima2."]}, "run_times": {"this_property": ["r²SCAN single point with band energies, 2 runs (9 atoms, 360 k-points): 25 s (bands at 70 k-points) and 34 s (bands at 126 k-points) on 4 vCPUs (Intel Xeon).", "r²SCAN single point with band energies (9 atoms, 360 k-points, bands at 320 k-points): 20 s on 16 vCPUs (Intel Xeon).", "BoltzTraP2, band interpolation and Boltzmann transport, 2 runs (9 atoms, 7 bands): 4 s (70 irreducible k-points) and 4 s (126 irreducible k-points) on 4 vCPUs (AMD EPYC).", "Together these used 9.8 vCPU-minutes."]}}